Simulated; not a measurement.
{"material": "amorphous SiO₂/largely crystalline HfO₂ with an oxide layer of 75% Pr and 25% Sc", "family": "dipole layers between amorphous silica and largely crystalline hafnia", "design": {"dopant": "Pr", "codopant": "Sc", "share": 25}, "added_cations_1e14_per_cm2": {"Pr": 5.44, "Sc": 1.81}, "method": "Learned potentials made this structure. NEP89 quenched the two films, and PET-MAD relaxed them, and then, with every mass set to 25 u, melted the middle of the stack at 5000 K, held it at 3200 K for 4.5 ps, cooled it to 1400 K in 9 ps and then to 100 K, and relaxed it. r²SCAN in our DFT code at 500 eV (PAW, Γ point, dipole correction) then relaxed it for up to 12 steps, towards 0.12 eV/Å. Atoms tagged 0 stayed where the potentials put them, and those tagged 2 moved as one body. The undoped stacks' and crystalline oxides' values were calculated beforehand in our DFT code, with the same PAW files. A threshold shift is the vacuum step of a blank, which is the same stack with a layer of HfO₂, less this stack's. The learned potential is poor for open 4f shells, so it melted La in place of Pr, and only the DFT relaxation tells the two apart. There Pr is trivalent, with its 4f electrons held in the core, so their levels are left out of the gap.", "check_against_measurements": "This method missed its check: for six elements, differences between mean shifts were 0.32 V off, where 0.25 was allowed and predicting no change gives 0.44. That supports a large change's direction, and not its size. The other quantities are unchecked. No measured shift was compared for Pr. Measured with Sc alone, in other stacks: −0.05 V for a whole film of its oxide, with fixed charge taken out (Adachi et al., ECS Transactions 11(4), 157, 2007).", "limits": "There is no silicon channel, gate metal or fixed charge, and the layer was put at the interface by hand. The potentials have no explicit long-range electrostatics. PET-MAD's energies favour large dipoles more than r²SCAN's do, so it probably exaggerates differences between layers. The slab's free faces can set its gap. The melt's height is fixed by an assumed volume for each oxide, which the added thickness mostly repeats.", "note": "This is one small glass. Its step scatters from glass to glass by 0.6 to 1.2 V, depending on the layer, so only the mean of many is a prediction. A state's shares are as our DFT code divides it among the atoms, and another division would give other shares.", "caution": "Some of these results are doubtful; see the notes after them.", "zero_of_the_shifts": "The blank only adds HfO₂ to HfO₂, which should shift nothing, yet its vacuum step lies 0.26 ± 0.05 V from that of the stack with no layer, for an unknown cause. So the zero of these shifts is unsure by about that much, and those from the blank were mostly more negative than the measured ones.", "threshold_shift_of_all_cells_V": {"mean": -0.651, "standard_error": 0.072, "cells": 128, "mean_from_the_stack_with_no_layer": -0.387}, "r2SCAN": {"vacuum_step_hafnia_less_silica_eV": -0.477, "slab_gap_eV": 4.216, "highest_filled_state_shares": {"O": 0.92, "Si": 0.01, "Hf": 0.05, "Pr": 0.02, "Sc": 0.0}, "lowest_empty_state_shares": {"O": 0.39, "Si": 0.0, "Hf": 0.6, "Pr": 0.0, "Sc": 0.0}, "threshold_shift_V": -0.297, "largest_force_left_eV_per_angstrom": 0.053, "dopants": {"Pr": {"effective_coordination_number": 5.59, "oxygen_bond_angstrom": 2.423, "share_of_its_oxygens_on_Si": 0.52, "share_of_its_oxygens_on_Hf": 0.45}, "Sc": {"effective_coordination_number": 4.67, "oxygen_bond_angstrom": 2.068, "share_of_its_oxygens_on_Si": 0.38, "share_of_its_oxygens_on_Hf": 0.38}}, "Si_O_Si_bridges": 42, "oxygens_on_one_Si": 12, "O_O_bonds": 0}, "structure_from_the_learned_potentials": {"cell_angstrom": [10.5, 10.5, 29.0], "elements": "O O O O O O Si O O O O Si O Si O O O O O O Si Si O O O Si O O Si Si O O Si O O O Si Si O O O Si O Si O Si O O O O O Si Si Si O O Si Si O Si O Si O Si O O O Si O O O Si O O O Hf O O O Hf Hf Hf O O O Hf Hf O O O O O O O O O O O Hf O O Hf O Hf O Hf O O Hf Hf O O Hf O O Hf Hf Hf O O O O O Hf Hf Hf O O O O O O Hf O O O Hf Hf O O Hf Hf O O O O O O Pr Sc O O O Pr Pr O O O Pr Sc Pr O O Pr", "tags": "10001101011011010100010001101011110100110100101110011000110110110010001012112222121121221212222111111221211221212112211222212111121221121112221211111111111111111111", "positions_angstrom": [[3.301, 7.504, 11.044], [0.661, 9.747, 8.108], [6.392, 0.08, 5.844], [7.056, 6.276, 7.733], [9.399, 2.405, 11.527], [6.641, 4.837, 9.879], [3.548, 4.322, 8.355], [0.873, 0.992, 12.692], [1.014, 5.761, 5.486], [1.721, 9.388, 10.665], [7.176, 6.117, 15.964], [2.032, 4.522, 5.784], [3.448, 9.538, 12.746], [7.217, 0.123, 9.439], [0.21, 8.219, 5.99], [8.316, 1.449, 9.102], [8.786, 9.761, 6.833], [3.69, 5.381, 9.542], [6.623, 9.384, 8.258], [3.448, 2.837, 9.003], [7.683, 5.137, 8.664], [5.821, 6.988, 16.26], [4.848, 4.446, 7.386], [6.923, 8.059, 5.908], [3.56, 4.6, 5.133], [10.297, 6.309, 9.491], [5.23, 5.931, 11.705], [0.083, 6.417, 7.897], [1.495, 10.314, 9.383], [8.781, 2.547, 7.858], [8.186, 9.679, 10.354], [2.828, 5.141, 12.087], [10.415, 8.24, 13.537], [6.01, 6.934, 17.94], [0.452, 0.403, 5.73], [1.505, 3.121, 11.395], [10.4, 6.648, 6.287], [6.131, 1.59, 6.411], [0.942, 5.534, 10.33], [9.278, 8.752, 12.45], [1.228, 3.154, 5.336], [1.242, 4.717, 11.747], [7.602, 1.926, 6.97], [0.953, 1.858, 6.297], [9.948, 7.756, 10.133], [5.069, 4.354, 5.779], [8.922, 5.514, 9.657], [6.066, 0.718, 10.388], [7.357, 4.89, 12.586], [2.431, 1.623, 6.906], [10.278, 2.245, 7.351], [0.377, 1.912, 11.403], [0.174, 0.714, 14.168], [3.51, 1.493, 8.098], [5.62, 2.829, 5.459], [5.017, 1.381, 7.564], [8.682, 8.3, 11.004], [6.831, 5.689, 11.313], [8.871, 6.285, 5.8], [3.754, 5.982, 11.034], [0.798, 1.133, 10.01], [7.275, 6.494, 6.142], [7.492, 7.19, 11.144], [2.462, 8.599, 11.881], [2.263, 4.556, 7.396], [8.531, 4.134, 7.726], [9.098, 1.027, 14.141], [10.399, 9.663, 6.663], [6.222, 5.468, 5.387], [3.064, 0.186, 8.908], [1.312, 7.876, 12.788], [7.186, 9.444, 6.723], [3.988, 0.29, 16.341], [4.08, 10.196, 23.855], [7.175, 0.765, 16.457], [7.58, 5.365, 18.1], [9.316, 2.549, 21.854], [7.576, 7.755, 23.81], [7.582, 10.198, 23.858], [5.827, 3.796, 23.438], [4.109, 0.252, 18.366], [7.578, 1.138, 22.333], [8.806, 9.343, 17.42], [7.522, 1.368, 20.224], [4.077, 2.503, 23.805], [2.263, 7.661, 19.693], [4.082, 6.383, 22.332], [9.329, 0.019, 22.044], [3.657, 1.49, 14.038], [4.076, 4.946, 23.863], [0.577, 6.52, 20.239], [2.322, 2.542, 21.852], [0.582, 4.942, 23.867], [9.324, 7.796, 21.852], [5.831, 0.02, 22.04], [5.81, 1.667, 18.269], [0.607, 1.43, 20.225], [5.22, 2.891, 12.167], [2.215, 2.685, 19.591], [5.841, 4.237, 18.026], [2.375, 1.383, 18.059], [5.831, 9.048, 23.43], [5.825, 2.546, 21.849], [6.579, 2.691, 16.486], [7.577, 4.947, 23.867], [7.546, 0.109, 18.446], [5.702, 9.556, 18.653], [0.572, 2.5, 23.808], [9.326, 3.797, 23.442], [5.998, 7.906, 19.758], [5.83, 5.267, 22.048], [7.804, 9.058, 19.867], [7.579, 6.386, 22.337], [2.254, 3.784, 17.589], [4.163, 6.979, 20.19], [2.333, 9.045, 23.43], [0.583, 6.38, 22.335], [9.376, 7.766, 19.686], [3.937, 3.925, 19.596], [2.338, 7.792, 21.845], [7.571, 2.504, 23.81], [4.086, 7.753, 23.803], [9.33, 5.27, 22.055], [0.686, 5.235, 17.891], [4.079, 1.134, 22.33], [9.308, 2.583, 19.783], [0.38, 3.817, 19.332], [7.505, 6.522, 20.098], [2.401, 6.324, 18.129], [0.587, 7.751, 23.802], [9.225, 1.342, 18.262], [2.33, 5.264, 22.045], [9.33, 9.049, 23.435], [6.286, 0.042, 13.693], [7.708, 3.898, 19.657], [0.58, 10.192, 23.861], [5.791, 2.954, 19.779], [3.918, 4.839, 17.601], [4.029, 1.385, 20.167], [2.327, 0.016, 22.041], [0.578, 1.132, 22.335], [2.328, 3.796, 23.438], [4.466, 3.345, 16.108], [5.832, 7.795, 21.845], [0.468, 8.872, 19.344], [0.223, 9.57, 14.475], [2.938, 9.229, 18.716], [1.003, 1.306, 15.43], [3.798, 1.366, 11.689], [4.577, 10.119, 14.472], [9.391, 6.337, 18.188], [0.277, 4.921, 16.09], [8.177, 3.819, 16.946], [7.382, 1.835, 12.461], [7.942, 9.528, 15.105], [6.841, 3.113, 14.572], [5.739, 8.421, 15.528], [0.196, 4.941, 12.883], [5.095, 4.364, 13.834], [2.922, 1.946, 15.861], [0.472, 10.449, 17.694], [9.608, 7.263, 14.484], [4.506, 6.057, 15.999], [9.106, 4.962, 14.605]]}, "structure_after_r2SCAN": {"cell_angstrom": [10.5, 10.5, 29.0], "elements": "O O O O O O Si O O O O Si O Si O O O O O O Si Si O O O Si O O Si Si O O Si O O O Si Si O O O Si O Si O Si O O O O O Si Si Si O O Si Si O Si O Si O Si O O O Si O O O Si O O O Hf O O O Hf Hf Hf O O O Hf Hf O O O O O O O O O O O Hf O O Hf O Hf O Hf O O Hf Hf O O Hf O O Hf Hf Hf O O O O O Hf Hf Hf O O O O O O Hf O O O Hf Hf O O Hf Hf O O O O O O Pr Sc O O O Pr Pr O O O Pr Sc Pr O O Pr", "tags": "10001101011011010100010001101011110100110100101110011000110110110010001012112222121121221212222111111221211221212112211222212111121221121112221211111111111111111111", "positions_angstrom": [[3.266, 7.556, 10.879], [0.661, 9.747, 8.108], [6.392, 0.08, 5.844], [7.056, 6.276, 7.733], [9.484, 2.538, 11.386], [6.619, 4.883, 9.854], [3.548, 4.322, 8.355], [0.906, 0.982, 12.519], [1.014, 5.761, 5.486], [1.625, 9.42, 10.632], [7.205, 6.101, 15.57], [2.032, 4.522, 5.784], [3.498, 9.592, 12.548], [7.222, 0.11, 9.402], [0.21, 8.219, 5.99], [8.298, 1.46, 9.099], [8.786, 9.761, 6.833], [3.723, 5.4, 9.507], [6.623, 9.384, 8.258], [3.448, 2.837, 9.003], [7.683, 5.137, 8.664], [5.858, 6.978, 15.845], [4.848, 4.446, 7.386], [6.923, 8.059, 5.908], [3.56, 4.6, 5.133], [10.304, 6.293, 9.48], [5.236, 6.064, 11.649], [0.083, 6.417, 7.897], [1.482, 10.348, 9.356], [8.781, 2.547, 7.858], [8.244, 9.731, 10.32], [2.874, 5.203, 12.038], [10.49, 8.219, 13.469], [5.993, 6.91, 17.517], [0.452, 0.403, 5.73], [1.611, 3.148, 11.332], [10.4, 6.648, 6.287], [6.131, 1.59, 6.411], [1.0, 5.528, 10.24], [9.321, 8.736, 12.4], [1.228, 3.154, 5.336], [1.306, 4.74, 11.667], [7.602, 1.926, 6.97], [0.953, 1.858, 6.297], [9.965, 7.751, 10.09], [5.069, 4.354, 5.779], [8.926, 5.503, 9.661], [6.043, 0.683, 10.313], [7.369, 5.015, 12.508], [2.431, 1.623, 6.906], [10.278, 2.245, 7.351], [0.437, 1.982, 11.295], [0.209, 0.715, 13.986], [3.51, 1.493, 8.098], [5.62, 2.829, 5.459], [5.017, 1.381, 7.564], [8.715, 8.332, 10.946], [6.824, 5.79, 11.242], [8.871, 6.285, 5.8], [3.767, 6.054, 10.971], [0.842, 1.224, 9.887], [7.275, 6.494, 6.142], [7.478, 7.281, 11.032], [2.471, 8.638, 11.772], [2.263, 4.556, 7.396], [8.531, 4.134, 7.726], [9.135, 1.002, 13.909], [10.399, 9.663, 6.663], [6.222, 5.468, 5.387], [3.064, 0.186, 8.908], [1.389, 7.877, 12.726], [7.186, 9.444, 6.723], [4.106, 0.352, 15.969], [4.136, 10.207, 23.395], [7.258, 0.694, 16.137], [7.63, 5.387, 17.727], [9.372, 2.56, 21.393], [7.632, 7.766, 23.349], [7.638, 10.209, 23.398], [5.883, 3.808, 22.977], [4.174, 0.258, 17.97], [7.635, 1.149, 21.872], [8.937, 9.207, 17.291], [7.586, 1.387, 19.794], [4.133, 2.514, 23.344], [2.298, 7.694, 19.252], [4.138, 6.394, 21.871], [9.385, 0.03, 21.584], [3.764, 1.604, 13.729], [4.132, 4.957, 23.403], [0.63, 6.53, 19.731], [2.378, 2.554, 21.392], [0.638, 4.954, 23.407], [9.38, 7.808, 21.392], [5.887, 0.031, 21.58], [5.868, 1.668, 17.886], [0.68, 1.421, 19.734], [5.337, 2.966, 11.821], [2.293, 2.736, 19.171], [5.915, 4.248, 17.635], [2.49, 1.445, 17.643], [5.888, 9.059, 22.97], [5.881, 2.557, 21.389], [6.674, 2.649, 16.147], [7.633, 4.958, 23.407], [7.609, 0.088, 18.128], [5.746, 9.546, 18.236], [0.628, 2.512, 23.348], [9.382, 3.808, 22.982], [6.031, 7.902, 19.328], [5.887, 5.278, 21.587], [7.783, 9.076, 19.576], [7.635, 6.397, 21.877], [2.355, 3.838, 17.228], [4.203, 6.987, 19.745], [2.389, 9.056, 22.97], [0.639, 6.391, 21.875], [9.395, 7.873, 19.148], [4.01, 3.968, 19.206], [2.394, 7.803, 21.385], [7.628, 2.515, 23.35], [4.142, 7.764, 23.343], [9.386, 5.281, 21.595], [0.757, 5.281, 17.517], [4.135, 1.145, 21.87], [9.369, 2.62, 19.328], [0.449, 3.826, 18.924], [7.556, 6.537, 19.622], [2.475, 6.395, 17.667], [0.643, 7.762, 23.342], [9.258, 1.348, 17.842], [2.386, 5.276, 21.585], [9.386, 9.06, 22.975], [6.408, 0.026, 13.371], [7.77, 3.916, 19.26], [0.636, 10.203, 23.4], [5.847, 2.984, 19.362], [3.998, 4.901, 17.223], [4.088, 1.404, 19.742], [2.383, 0.028, 21.581], [0.634, 1.144, 21.874], [2.384, 3.807, 22.977], [4.56, 3.368, 15.774], [5.888, 7.806, 21.385], [0.549, 8.934, 19.1], [0.265, 9.584, 14.366], [2.92, 9.275, 18.224], [1.052, 1.341, 15.208], [3.874, 1.41, 11.45], [4.71, 10.139, 14.176], [9.432, 6.345, 17.725], [0.378, 4.856, 15.75], [8.255, 3.805, 16.59], [7.426, 1.848, 12.227], [8.032, 9.493, 14.801], [6.943, 3.063, 14.25], [5.824, 8.432, 15.155], [0.219, 4.987, 12.744], [5.13, 4.325, 13.589], [2.99, 2.006, 15.537], [0.599, 10.524, 17.47], [9.67, 7.267, 14.419], [4.546, 6.066, 15.536], [9.082, 4.959, 14.395]]}, "notes_on_the_results": {"known_limit": "Where our DFT code holds a lanthanide's 4f shell in the core, it uses pslibrary's PAW files with an added f projector. That projector was set by agreement with VASP, so a repeat in VASP isn't wholly independent. "}, "run_times": ["melt and quench of 2 cells with the learned potential PET-MAD, 64 runs (164 atoms): 2,229 to 6,141 s each on 4 vCPUs (AMD EPYC, Intel Xeon).", "r²SCAN relaxation in our DFT code, 128 runs (164 atoms): 141 to 1,591 s each on 16 vCPUs (AMD EPYC, Intel Xeon).", "HSE06 single point in our DFT code, 4 runs (164 atoms): 401 to 1,098 s each on 16 vCPUs (AMD EPYC, Intel Xeon)."]}